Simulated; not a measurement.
{"formula": "LiPrW2O8", "space_group": "P-1", "property": "elastic stiffness", "method": {"name": "r²SCAN, from the stresses under strains of about 1% with the atoms relaxed, at 0 K", "program": "our DFT code", "known_error": "In our tests of r²SCAN on semiconductors and insulators without moments, the bulk modulus was typically 6% from the measured one (167 crystals), and the shear modulus 4%, mostly too high (57)."}, "notes": ["The constants are the independent ones, in Voigt's notation, with x along a and y in the plane of a and b.", "The first three moduli are a polycrystal's, as Hill's means of Reuss's and Voigt's bounds, and they give the sound speeds and the Debye temperature. The hydrostatic bulk modulus is a single crystal's, in the limit of zero pressure. The minimum conductivity is Cahill's estimate of what vibrations alone would carry in the same solid fully disordered, at high temperature, and isn't the crystal's.", "An elastically stable crystal can still have unstable vibrations.", "With 4f held in the core, any softening from those electrons' order or their response to a strain is left out. In our tests on 19 such crystals of trivalent lanthanides, eight of them elements, the bulk modulus was typically 4% from the measured one.", "The values leave out spin–orbit coupling.", "The remaining notes are on the crystal's structure and ground state.", "Pr is calculated as trivalent, with its 4f electrons held in the core, so their moment and levels are left out. Its PAW file is pslibrary's, regenerated with an added f projector that was set by agreement with VASP.", "Pr's filled 4f level can really lie above the anions' bands, and narrow the gap greatly.", "The gap in r²SCAN is usually too narrow, unless a real 4f level lies inside it.", "The ground state's values with spin–orbit coupling are our DFT code's without it, plus the changes that VASP finds in r²SCAN, since our DFT code can't add it with our PAW files that hold 4f electrons in the core."], "caution": "The crystal's structure or ground state is in some doubt; see the notes after the results.", "structure": {"cell": {"a": 7.102, "b": 7.376, "c": 7.535, "alpha": 114.26, "beta": 115.34, "gamma": 91.09}, "sites": [["Li", "2i", 0.2537, 0.1717, 0.0007], ["Pr", "2i", 0.1816, 0.7873, 0.4583], ["W", "2i", 0.2568, 0.7944, 0.0261], ["W", "2i", 0.3565, 0.401, 0.7154], ["O", "2i", 0.0409, 0.8047, 0.0912], ["O", "2i", 0.1397, 0.4935, 0.8057], ["O", "2i", 0.181, 0.1476, 0.5695], ["O", "2i", 0.1805, 0.8658, 0.8098], ["O", "2i", 0.2923, 0.4895, 0.5185], ["O", "2i", 0.3861, 0.6699, 0.2571], ["O", "2i", 0.4448, 0.0324, 0.2471], ["O", "2i", 0.4848, 0.3275, 0.0125]], "relaxed_in": "r²SCAN", "starting_structure": "a measured one from the Crystallography Open Database"}, "values": {"bulk_modulus_GPa": 82.8, "shear_modulus_GPa": 40.6, "young_modulus_GPa": 105, "poisson_ratio": 0.29, "elastically_stable": true, "elastic_constants_GPa": {"C11": 145, "C12": 66.1, "C13": 60.6, "C22": 167, "C23": 41.9, "C33": 128, "C44": 44.7, "C55": 38.5, "C66": 39.2, "C14": 10.1, "C15": -6.4, "C16": 8.3, "C24": 10.7, "C25": -5.7, "C26": 1.3, "C34": -0.1, "C35": -6.5, "C36": 17.4, "C45": 11.0, "C46": -2.1, "C56": 3.7}, "density_g_per_cm3": 6.76, "hydrostatic_bulk_modulus_GPa": 79.2, "bulk_modulus_bounds_GPa": [79.2, 86.4], "shear_modulus_bounds_GPa": [38.6, 42.6], "universal_anisotropy_index": 0.61, "bulk_over_shear_modulus": 2.04, "young_moduli_along_x_y_z_GPa": [101, 133, 95.6], "linear_compressibilities_along_x_y_z_per_TPa": [3.45, 3.5, 5.69], "longitudinal_sound_speed_km_per_s": 4.5, "transverse_sound_speed_km_per_s": 2.45, "mean_sound_speed_km_per_s": 2.73, "debye_temperature_K": 345, "minimum_lattice_thermal_conductivity_W_per_m_K": 0.94}, "ground_state": {"method": "r²SCAN", "program": "our DFT code", "energy_above_hull_meV_per_atom": 0, "magnetic_order_without_4f_moments": "none"}, "notes_on_the_results": {"notes": ["The remaining notes are on the crystal's structure and ground state.", "Learned potentials relaxed some other structures of this formula and put them higher, and DFT didn't calculate them, so one may still be lower."]}, "run_times": {"this_property": ["Our DFT code, r²SCAN relaxation in a fixed cell for the elastic constants, 13 runs (24 atoms, 4×4×4 k-mesh): from 22 s (7 steps) to 65 s (8 steps) on 16 vCPUs, summing to 9.0 min."]}}